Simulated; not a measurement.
{"formula": "Zn2SnGeN4", "space_group": "I-4", "property": "band gap under pressure", "method": {"name": "r²SCAN, from cells of slightly less and more volume with the shape and atoms relaxed, at 0 K", "program": "dft", "known_error": "In our tests of r²SCAN on nine mostly stiff crystals without moments, the gap's dE/d ln V was on average 1.0 eV from the measured one and its dE/dP 7 meV per GPa, though a soft crystal's error per GPa can be many times that."}, "notes": ["The slopes leave out spin–orbit coupling, which can change them.", "The remaining notes are on the crystal's structure and ground state.", "The gap in r²SCAN is typically 20 to 30% too narrow, by our tests."], "values": {"gap_slope_with_pressure_meV_per_GPa": 24.4, "gap_slope_with_log_volume_eV": -4.09, "least_direct_gap_slope_with_log_volume_eV": -4.09, "hydrostatic_bulk_modulus_GPa": 168}, "structure": {"cell": {"a": 4.647, "c": 9.166}, "sites": [["Zn", "2a", 0, 0, 0], ["Zn", "2c", 0, 0.5, 0.25], ["Sn", "2b", 0, 0, 0.5], ["Ge", "2d", 0, 0.5, 0.75], ["N", "8g", 0.2306, 0.2647, 0.8673]], "relaxed_in": "r²SCAN", "starting_structure": "a calculated one from the Open Quantum Materials Database"}, "ground_state": {"method": "r²SCAN", "program": "dft", "energy_above_hull_meV_per_atom": 15, "band_gap_eV": 1.16, "band_gap_with_spin_orbit_eV": 1.16, "magnetic_order": "none"}, "notes_on_the_results": {"notes": ["With 2% less and more volume (steps of 0.02 in ln V), and the shape and atoms relaxed, the pressure changes by +3.51 and −3.21 GPa, which is a bulk modulus of 168 GPa. Each 1% of volume changes a by 0.36% and c by 0.29%.", "The r²SCAN gap changes by +79 meV when squeezed and by −85 meV when stretched, so dE/d ln V is −4.09 eV and dE/dP is 24.4 meV per GPa.", "The gap stays direct, so the least direct gap has nearly the same slope."]}, "run_times": {"this_property": ["r²SCAN relaxation in a fixed cell, 5 runs (8 atoms, 432 k-points): from 7 s (2 steps) to 11 s (3 steps) on 16 vCPUs (AMD EPYC), summing to 41 s.", "r²SCAN single point with band energies, 3 runs (8 atoms, 5×5×5 k-mesh): from 8 s (bands at 41 k-points) to 9 s (bands at 49 k-points) on 4 vCPUs (AMD EPYC), summing to 26 s.", "Together these used 13 vCPU-minutes."]}}